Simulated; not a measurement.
{"formula": "BiMnVO5", "space_group": "P-1", "property": "vacancy", "of": {"defect": "Mn vacancy", "charge": 0}, "method": {"name": "r²SCAN+U (U = 1.7 eV on Mn and 1 eV on V) supercell, relaxed in a fixed cell", "program": "dft", "known_error": ""}, "notes": ["It is in an antiferromagnetic supercell of 96 atoms that repeats every 10.7 Å.", "With a U, the energy of elemental Mn has a shift that is fitted to measured formation enthalpies.", "In the compound the chemical potential of Mn is at most its element's, and wherever it is lower, the vacancy costs less by as much.", "Only the neutral defect was calculated, though in a crystal with a gap a charged one may cost less.", "The values leave out spin–orbit coupling.", "The remaining notes are on the crystal's structure and ground state.", "In our tests on oxides, the gap in r²SCAN with a U missed measured ones by 0.5 eV on average, and was about as often too wide as too narrow.", "r²SCAN+U can choose the wrong magnetic order, or give one to a crystal that really has none."], "structure": {"cell": {"a": 5.371, "b": 6.926, "c": 7.005, "alpha": 109.93, "beta": 107.81, "gamma": 96.54}, "sites": [["Bi", "2i", 0.0987, 0.2582, 0.0351], ["Mn", "2i", 0.3275, 0.868, 0.7252], ["V", "2i", 0.341, 0.3195, 0.6152], ["O", "2i", 0.0916, 0.2828, 0.3714], ["O", "2i", 0.2229, 0.1602, 0.7293], ["O", "2i", 0.2636, 0.9994, 0.0506], ["O", "2i", 0.3818, 0.7438, 0.4253], ["O", "2i", 0.4311, 0.5851, 0.7892]], "relaxed_in": "r²SCAN+U (U = 1.7 eV on Mn and 1 eV on V)", "starting_structure": "a calculated one from the Materials Project"}, "values": {"formation_energy_with_its_atom_put_in_its_element_eV": 4.51, "element_as": "Mn's fitted energy", "change_of_net_moment_muB": 5.0}, "ground_state": {"method": "r²SCAN+U", "program": "dft", "energy_above_hull_meV_per_atom": 0, "magnetic_order": "antiferromagnetic"}, "notes_on_the_results": {"notes": ["Relaxing moves the nearest atoms: 6 O by 0.06 to 0.46 Å outwards. The distances that shorten by 0.4 Å or more, to under 3.6 Å, are 1 Bi–O from 3.45 to 2.92 Å and 2 O–O from 3.28 to 2.79 Å.", "The crystal's gap in r²SCAN+U is 2.14 eV, and the vacancy leaves 2.0 empty states in it, about 1.1 eV above the valence band.", "If Mn's charge in the crystal is +2, as was assumed, its vacancy leaves two holes. A U can hold them on single atoms, so relaxations were started with them on chosen atoms, and with none chosen. In the lowest, they go mainly to 1 Mn at 3.4 Å and 1 Mn at 6.9 Å from the empty site. The moment within those atoms' spheres is 3.3 to 3.4 μB, against 4.2 in the crystal. Of the three starts, two ended in that state. The start on 1 Mn at 3.4 Å and 1 Mn at 4.9 Å ended with them on 1 Mn at 3.4 Å and 1 Mn at 4.9 Å, 0.04 eV higher, and with a net moment of 7.0 μB in the cell against the lowest's 5.0. No start put a lone hole on a single anion. Other placements may be lower.", "A learned potential (PET-OMat) gave DFT its first guess. It also pushed the atoms around this vacancy to look for other minima, and the lowest that it reached in that way led DFT to a higher form. Four further starting structures for DFT had a new bond between two of the vacancy's anions, or one anion moved into the empty site. Those gave no clearly lower form. Also relaxed: the same site from a pushed guess, 0.17 eV higher (its largest move is O's 0.35 Å); the same site from a starting structure with bonded anions, 3.49 eV higher (its largest move is O's 1.11 Å and its shortest new contact is O–O at 1.45 Å)."]}, "run_times": {"this_property": ["The learned potential PET-OMat, relaxations of a supercell with a vacancy (95 atoms, 1 defect position): 3.2 min on 16 vCPUs (AMD EPYC).", "r²SCAN+U relaxation in a fixed cell, 19 runs (8 k-points, spin-polarised): from 2.9 min (95 atoms, 15 steps) to 13 min (95 atoms, 20 steps) on 16 vCPUs, summing to 2.3 h.", "r²SCAN+U single point, 3 runs (spin-polarised): from 18 s (32 atoms, 24 k-points) to 4.8 min (95 atoms, 18 k-points) on 16 vCPUs (Intel Xeon), summing to 5.5 min.", "Together these used 39 vCPU-hours.", "Its runs, timed or not, include those on the perfect crystal, but not any shared ones behind its element's energy."]}}